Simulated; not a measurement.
{"formula": "C2H2O4Pb", "space_group": "P2_12_12_1", "property": "Bader charges", "method": {"name": "r²SCAN+rVV10, with Bader's analysis of the density", "program": "our DFT code", "known_error": "In our tests on over 100 crystals, our DFT code's and VASP's mean charges of an element differed by 0.01 e in the median, and by about 0.3 e at most, in perchlorates, where our DFT code's match a calculation with all the electrons."}, "notes": ["A Bader charge is not an oxidation state: in a salt it's usually smaller, and in an alloy it also counts how the atoms share the space.", "Our own script averages the atoms' charges, and gives any maximum of the density on a bond between two like atoms of a non-metal or metalloid to those atoms.", "The values leave out spin–orbit coupling.", "The remaining notes are on the crystal's structure and ground state.", "The gap in r²SCAN+rVV10 is typically 20 to 30% too narrow, by our tests.", "With spin–orbit coupling a gap in r²SCAN+rVV10 is usually too narrow, so it needn't be nearer the real one than the gap without."], "structure": {"cell": {"a": 6.413, "b": 7.418, "c": 8.629}, "sites": [["Pb", "4a", 0.07, 0.2355, 0.3336], ["H", "4a", -0.0238, 0.0161, 0.7852], ["H", "4a", 0.2479, 0.8092, 0.4866], ["C", "4a", 0.0687, 0.1009, 0.7065], ["C", "4a", 0.2528, 0.6603, 0.4879], ["O", "4a", 0.019, 0.7325, 0.8578], ["O", "4a", 0.1494, 0.579, 0.3864], ["O", "4a", 0.1397, 0.4137, 0.0924], ["O", "4a", 0.243, 0.944, 0.1859]], "relaxed_in": "r²SCAN+rVV10", "starting_structure": "a measured one from the Crystallography Open Database"}, "values": {"mean_charges_e": {"Pb": 1.54, "H": 0.1, "C": 1.68, "O": -1.27}, "mean_basin_volumes_Å3": {"Pb": 21.4, "H": 5.2, "C": 5.8, "O": 14.8}}, "ground_state": {"method": "r²SCAN+rVV10", "program": "our DFT code", "energy_above_hull_meV_per_atom": 133, "magnetic_order": "none"}, "run_times": {"this_property": ["Our DFT code, r²SCAN+rVV10 single point with Bader charges (36 atoms, 96 k-points): 23 s on 16 vCPUs (AMD EPYC)."]}}